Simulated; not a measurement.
{"formula": "Ca3Ag5F12", "space_group": "P-62m", "property": "orbital make-up of the electronic states", "method": {"name": "r²SCAN, with Löwdin's projections of the states", "program": "our DFT code", "known_error": "In our tests on 61 crystals, our DFT code and VASP agreed within 0.05 eV on a centre and 1 point on a share nine times in ten, but another choice of orbitals often changes a share by 10 to 60% of itself, and typically moves a centre by 0.1 eV, or by 0.3 for an early metal's d and 0.7 for a metal's p."}, "notes": ["Our DFT code projects the states on free atoms' orbitals, made orthogonal by Löwdin's method, and our own script averages over energy, so counts and shares are approximate.", "A shell's centre is the mean energy of the middle 80% of its filled states, over all its element's atoms, and its marks are the means around their 10% and 90% points. Its count includes its share of the bonds, so a formally empty shell has one too.", "What a shell has below the lowest energy that is counted, as in the 2s bands of N, O and F, is left out, so its count can be short.", "Energies are from the Fermi level, and states are counted down to −12 eV. A shell may have gaps between its marks, so its centre is a mean and needn't be a level. Weight in a distant band can pull a mark far out, and the centre too.", "Densities of states are of both spins, and are converged to about 5%, except beside narrow peaks and in dips. Those at the Fermi level are averaged over about 0.1 eV, so beside a steep edge they take in its tail.", "The rest of the states lies in shells that aren't named, such as most elements' outer s, or in no orbital, as between the atoms. Most metals' empty p shells aren't projected on, so their neighbours' counts and shares take in part of that weight.", "The empty d shell of Ca is projected on for the shares, and not for the counts.", "The d shell of Ca is wide enough to take in part of the neighbours' states, so its weight at the Fermi level can be too high.", "The remaining notes are on the crystal's structure and ground state.", "Without a U, r²SCAN can turn an insulating oxide or halide with moments into a metal.", "r²SCAN can give a metal moments that are too large, or that the real one lacks, and can choose the wrong order."], "caution": "Some of these results are doubtful; see the notes after them.", "values": {"filled_shells": {"Ag 4d": {"electrons_per_atom": 9.8, "centre_eV": -1.08, "lower_mark_eV": -3.3, "upper_mark_eV": -0.3}, "F 2p": {"electrons_per_atom": 5.7, "centre_eV": -3.31, "lower_mark_eV": -4.4, "upper_mark_eV": -1.5}}, "states_at_the_fermi_level_per_eV_per_atom": 0.22, "mean_states_per_eV_per_atom_in_ranges_from_the_fermi_level": {"−1.5 to 0 eV": 1.58, "−0.3 to 0 eV": 1.28, "0 to 0.3 eV": 0.17, "0 to 1.5 eV": 0.034}, "shares_at_the_fermi_level_percent": {"Ag 4d": 72, "F 2p": 27, "the rest": 1}, "states_at_the_fermi_level_per_eV_per_atom_of_its_element": {"Ag 4d": 0.62, "Ca 3d": 0.003, "F 2p": 0.098}}, "structure": {"cell": {"a": 9.497, "c": 3.675}, "sites": [["Ag", "2c", "1/3", "2/3", 0], ["Ag", "3f", 0.2715, 0, 0], ["Ca", "3g", 0.6398, 0, 0.5], ["F", "3f", 0.5163, 0, 0], ["F", "3f", 0.8039, 0, 0], ["F", "6k", 0.1906, 0.4571, 0.5]], "relaxed_in": "r²SCAN", "starting_structure": "a calculated one from the Alexandria database"}, "ground_state": {"method": "r²SCAN", "program": "our DFT code", "energy_above_hull_meV_per_atom": 91, "magnetic_order": "ferromagnetic", "kind_of_order_is_decided_in_this_method": false}, "notes_on_the_results": {"notes": ["Averaged over about 0.1 eV, the curve that gives the ranges' means has 0.420 at its own Fermi level, so the figures at the Fermi level depend much on how the states are smeared and sampled.", "Within 1.5 eV of the Fermi level the density of states, per eV and atom and averaged over about 0.1 eV, is highest (2.33) at −1.05 eV. It stays above half of that from −1.38 to −0.08 eV. Within 1.5 eV of the Fermi level it is lowest (0.000) at +1.40 eV.", "The remaining notes are on the crystal's structure and ground state.", "The magnetic order is undecided, since the lowest states are too close to rank with confidence."]}, "run_times": {"this_property": ["Our DFT code, r²SCAN single point with density of states, 2 runs (20 atoms, 250 k-points, 1,152-point k-mesh for the density of states, spin-polarised): 1.7 to 1.8 min each on 16 vCPUs (AMD EPYC).", "Of these, the runs added for the analysis of the shells (methods run: r²SCAN) used 28 vCPU-minutes.", "Of these, the runs added for the analysis of the Fermi level (methods run: r²SCAN) used 28 vCPU-minutes.", "A calculation may also rest on runs that weren't added for it."]}}